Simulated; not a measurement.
{"formula": "Ba4CoTi2O10", "space_group": "Cmce", "property": "a calculation that gave no result", "of": {"calculation": "magnetocrystalline anisotropy", "settings": {"functional": "r2SCAN", "self-consistent": false}}, "method": {"name": "magnetocrystalline anisotropy, for the crystal as relaxed in r²SCAN+U (U = 2.3 eV on Co and 1.4 eV on Ti)", "program": "dft"}, "notes": ["The remaining notes are on the crystal's structure and ground state.", "In our tests on oxides, the gap in r²SCAN with a U missed measured ones by 0.5 eV on average, and was about as often too wide as too narrow.", "r²SCAN+U can choose the wrong magnetic order, or give one to a crystal that really has none."], "caution": "The crystal's structure or ground state is in some doubt; see the notes after the results.", "structure": {"cell": {"a": 5.768, "b": 13.309, "c": 12.911}, "sites": [["Ba", "8f", 0, 0.0343, 0.362], ["Ba", "8f", 0, 0.2373, 0.0996], ["Co", "4a", 0, 0, 0], ["Ti", "8f", 0, 0.1309, 0.8477], ["O", "8e", 0.25, 0.3798, 0.25], ["O", "8f", 0, 0.0352, 0.1413], ["O", "8f", 0, 0.2342, 0.3621], ["O", "16g", 0.2207, 0.1011, 0.9654]], "relaxed_in": "r²SCAN+U (U = 2.3 eV on Co and 1.4 eV on Ti)", "starting_structure": "a guess, made by putting other elements into another crystal's structure, and relaxing or resizing it with learned potentials"}, "ground_state": {"method": "r²SCAN+U", "program": "dft", "energy_above_hull_meV_per_atom": 0, "magnetic_order": "ferromagnetic", "kind_of_order_is_decided_in_this_method": false}, "notes_on_the_results": {"notes": ["The anisotropy is not settled, since the spins' response to spin–orbit coupling comes out unstable in second variation. Self-consistent runs, which don't need that response, weren't made. An unstable response may be the method's fault, or the calculated collinear order may be no minimum.", "The remaining notes are on the crystal's structure and ground state.", "The magnetic order is undecided, since the lowest states are too close to rank with confidence.", "The gap depends on the order: in r²SCAN+U and on the same k-points, another state, with opposed spins and no net moment, has a gap that is 0.07 eV wider."]}, "run_times": {"this_calculation": ["r²SCAN single point with force-theorem magnetic anisotropy, stopped by an error, 3 runs (34 atoms, 24 k-points, spin-polarised): 70 s to 2.0 min each on 16 vCPUs (AMD EPYC), summing to 4.6 min.", "r²SCAN single point, 2 runs (34 atoms, spin-polarised): 41 s (40 k-points) and 42 s (24 k-points) on 16 vCPUs (AMD EPYC).", "pymatgen, Ewald sums of magnetic dipoles: 1 s on 4 vCPUs (AMD EPYC).", "Together these used 95 vCPU-minutes."]}}